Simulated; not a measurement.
{"formula": "Ag4Zn", "space_group": "R-3m", "property": "optical response and colour of a metal", "method": {"name": "r²SCAN", "program": "dft", "known_error": "In our tests on 21 metals, its reflectance near 633 nm missed the measured one by 4 percentage points in the median, but by 19 to 28 in copper, TiN and AuAl₂, and in an earlier test by 38 in VN."}, "notes": ["The spectrum is that of independent particles, without local fields or spin–orbit coupling. The free electrons' damping isn't calculated, but taken as 0.1 eV. The transitions between bands are smeared by 0.1 eV, and their lifetimes, which would smooth peaks and dips, are left out.", "A reflectance is a flat surface's at normal incidence, and the colour is that of its mirror reflection in daylight. They and ε are means over polarisations. The film is free-standing and has that mean ε, and the sunlight is AM1.5G. The sphere is far smaller than the wavelength, and a value for a range is a mean over photon energy.", "r²SCAN puts the filled d bands of Ag too high, so any transitions from them begin too low, in a true metal by some tenths of an eV.", "The lowest plasmon is taken as the first energy at which ε₁ rises through zero with an ε₂ under 2, or under 5 if that zero is sharp. The strongest peak of energy loss can lie far higher."], "structure": {"cell": {"a": 2.89, "c": 34.607}, "sites": [["Ag", "6c", 0, 0, 0.2011], ["Ag", "6c", 0, 0, 0.3965], ["Zn", "3a", 0, 0, 0]], "relaxed_in": "r²SCAN", "starting_structure": "a calculated one from the Alexandria database"}, "values": {"unscreened_plasma_energy_of_free_electrons_eV": 8.66, "least_unscreened_plasma_energy_over_polarisations_eV": 8.6, "polarisation_of_plasmon_and_onset": "none, as they are those of the mean ε", "lowest_plasmon_eV": 7.44, "interband_onset_eV": null, "reflectance_percent": {"450 nm": 84, "550 nm": 88, "633 nm": 89, "650 nm": 90}, "permittivity_at_633_nm": {"ε1": -20, "ε2": 5.8}, "interband_ε2": {"0.5 eV": 32, "0.75 eV": 23, "1 eV": 20, "1.25 eV": 19, "1.5 eV": 10, "2 eV": 4.8, "3 eV": 2.0, "5 eV": 3.5}, "plasmonic_quality_−ε1/ε2_at_633_nm": 3.5, "colour_CIELAB": {"L*": 95, "a*": -1, "b*": 4, "C*": 4}, "sunlight_absorbed_by_an_opaque_piece_percent": 12, "daylight_through_a_10_nm_film_percent": 41, "width_of_hyperbolic_range_eV": 0.0, "absorption_of_a_small_sphere_in_water_um2_per_um3": {"400 to 700 nm": 26, "700 to 1350 nm": 1.2}, "mean_interband_ε2_from_800_to_2500_nm": 20}, "ground_state": {"method": "r²SCAN", "program": "dft", "energy_above_hull_meV_per_atom": 19, "magnetic_order": "none"}, "notes_on_the_results": {"notes": ["The free electrons' plasma energy is 8.66 eV (8.6 across c and 8.8 along c). With the transitions between bands, the lowest plasmon lies at 7.44 eV, where the mean ε₁ rises through zero and ε₂, with the free electrons' part, is 1.9. By axis, the lowest plasmons are: 7.35 eV across c and 7.65 eV along c.", "Up to 8 eV, the mean ε₂ of the transitions between bands has a local peak of 4.7 at 3.7 eV. It is already over 1 at 0.3 eV, the lowest energy that is looked at, so no onset is given. A clear window, in which it stays under 1 just above the plasmon, is looked for only where the plasmon lies under 5 eV.", "At 633 nm, depending on the polarisation, it reflects 91% across c and 85% along c, a contrast of 6 points.", "Between 0.5 and 5 eV, a small sphere of it in water absorbs with its most prominent peak at 3.08 eV, where its cross-section for each volume is 118 μm² per μm³ and ε is −4.3 + 2.3i for the polarisation that absorbs most. The sphere's plasmon needs ε₁ near −3.5 and a small ε₂.", "From 7.36 eV to 7.64 eV, ε₁ is negative for one polarisation and positive for another. But to count as hyperbolic it has to be larger in size than ε₂ in both, and no such range is 0.05 eV wide. Within that stretch it comes nearest at 7.49 eV, where ε is 0.11 + 1.8i across c and −0.11 + 1.9i along c."]}, "run_times": {"this_property": ["r²SCAN single point with independent-particle optics (5 atoms, 675 k-points, 72 bands, k·p interpolation between the k-points): 62 s on 4 vCPUs (Intel Xeon)."]}}